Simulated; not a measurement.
{"formula": "RbZnIn2Br5", "space_group": "I4/mcm", "property": "band gap", "method": {"name": "HSE06, without phonons or spin–orbit coupling, but for the values that name the coupling", "program": "dft", "known_error": "In our tests on 31 oxides and halides of Zn, Cd, Ga, In, Ge, Sn or Sb, HSE06's gap was nearly always narrower than the measured one, by 0.55 eV on average."}, "notes": ["Coordinates of k are in the reciprocal axes of the conventional cell."], "structure": {"cell": {"a": 8.526, "c": 15.334}, "sites": [["Rb", "4a", 0, 0, 0.25], ["Zn", "4b", 0, 0.5, 0.25], ["In", "8h", 0.1528, 0.6528, 0], ["Br", "4c", 0, 0, 0], ["Br", "16l", 0.1569, 0.6569, 0.3476]], "relaxed_in": "r²SCAN+rVV10", "starting_structure": "a calculated one from the Alexandria database"}, "values": {"band_gap_eV": 2.72, "gap_type": "direct", "valence_top_at": "zone-boundary point k = (0, 0, 1)", "conduction_bottom_at": "zone-boundary point k = (0, 0, 1)", "least_direct_gap_eV": 2.72, "band_gap_with_spin_orbit_eV": 2.65}, "ground_state": {"method": "r²SCAN+rVV10", "program": "dft", "energy_above_hull_meV_per_atom": 0, "band_gap_eV": 2.31, "magnetic_order": "none"}, "notes_on_the_results": {"notes": ["The gap with spin–orbit coupling is HSE06's, less the 0.07 eV that the coupling takes from the gap in r²SCAN on this structure."]}, "run_times": {"this_property": ["HSE06 single point with band energies (18 atoms, 16 k-points, bands at 1 k-point): 19 s on 16 vCPUs (Intel Xeon).", "r²SCAN single point, 2 runs (18 atoms): 5 s (16 k-points) and 7 s (75 k-points) on 4 vCPUs (AMD EPYC).", "r²SCAN single point with band energies (18 atoms, 16 k-points, bands at 38 k-points): 6 s on 16 vCPUs (AMD EPYC).", "r²SCAN single point with band energies (18 atoms, 16 k-points, bands at 11 k-points): 8 s on 4 vCPUs (AMD EPYC).", "r²SCAN+SOC single point with band energies (18 atoms, 16 k-points, with a search for the band edges over many further k-points): 3.0 min on 16 vCPUs (Intel Xeon).", "Together these used 55 vCPU-minutes.", "Of these, the runs added for a study of the band edges with spin–orbit coupling (methods run: r²SCAN, r²SCAN+SOC) used 50 vCPU-minutes.", "A calculation may also rest on runs that weren't added for it."]}}